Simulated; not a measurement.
{"formula": "CaLaCo2", "space_group": "Amm2", "property": "orbital make-up of the electronic states", "method": {"name": "r²SCAN, with Löwdin's projections of the states", "program": "our DFT code", "known_error": "In our tests on 61 crystals, our DFT code and VASP agreed within 0.05 eV on a centre and 1 point on a share nine times in ten, but another choice of orbitals often changes a share by 10 to 60% of itself, and typically moves a centre by 0.1 eV, or by 0.3 for an early metal's d and 0.7 for a metal's p."}, "notes": ["Our DFT code projects the states on free atoms' orbitals, made orthogonal by Löwdin's method, and our own script averages over energy, so counts and shares are approximate.", "A shell's centre is the mean energy of the middle 80% of its filled states, over all its element's atoms, and its marks are the means around their 10% and 90% points. Its count includes its share of the bonds, so a formally empty shell has one too.", "Energies are from the Fermi level, and states are counted down to −12 eV, or −17 for La 5d. A shell may have gaps between its marks, so its centre is a mean and needn't be a level. Weight in a distant band can pull a mark far out, and the centre too.", "Densities of states are of both spins, and are converged to about 5%, except beside narrow peaks and in dips. Those at the Fermi level are averaged over about 0.1 eV, so beside a steep edge they take in its tail.", "The rest of the states lies in shells that aren't named, such as most elements' outer s, or in no orbital, as between the atoms. Most metals' empty p shells aren't projected on, so their neighbours' counts and shares take in part of that weight.", "The empty d shell of Ca is projected on for the shares, and not for the counts.", "The d shells of Ca and La are wide enough to take in part of the neighbours' states, so their weight in the filled states and at the Fermi level can be too high.", "The f shell of La is empty in the free atom, so its count is mixed in from other states, and its weight in the filled states and at the Fermi level depends much on the projection.", "The remaining notes are on the crystal's structure and ground state.", "r²SCAN puts the magnetic metals Cr, Fe and Co too low in energy beside many of their compounds, so one that has been made can seem unstable, most of all where that element is among its competing phases.", "r²SCAN can give a metal moments that are too large, or that the real one lacks, and can choose the wrong order."], "caution": "The crystal's structure or ground state is in some doubt; see the notes after the results.", "values": {"filled_shells": {"La 5d": {"electrons_per_atom": 2.5, "centre_eV": -1.73, "lower_mark_eV": -3.5, "upper_mark_eV": -0.4}, "La 4f": {"electrons_per_atom": 0.2, "centre_eV": -1.23, "lower_mark_eV": -2.9, "upper_mark_eV": -0.2}, "Co 3d": {"electrons_per_atom": 7.9, "centre_eV": -2.09, "lower_mark_eV": -3.6, "upper_mark_eV": -0.7}}, "states_at_the_fermi_level_per_eV_per_atom": 0.47, "mean_states_per_eV_per_atom_in_ranges_from_the_fermi_level": {"−1.5 to 0 eV": 1.14, "−0.3 to 0 eV": 0.77, "0 to 0.3 eV": 0.65, "0 to 1.5 eV": 1.11}, "shares_at_the_fermi_level_percent": {"Co 3d": 42, "La 5d": 20, "Ca 3d": 10, "La 4f": 3, "the rest": 26}, "states_at_the_fermi_level_per_eV_per_atom_of_its_element": {"Ca 3d": 0.19, "La 5d": 0.37, "La 4f": 0.052, "Co 3d": 0.39}}, "structure": {"cell": {"a": 4.003, "b": 4.364, "c": 10.744}, "sites": [["Ca", "2a", 0, 0, 0], ["La", "2b", 0.5, 0, 0.2813], ["Co", "2a", 0, 0, 0.6904], ["Co", "2b", 0.5, 0, 0.5954]], "relaxed_in": "r²SCAN", "starting_structure": "a calculated one from the Alexandria database"}, "ground_state": {"method": "r²SCAN", "program": "our DFT code", "energy_above_hull_meV_per_atom": 154, "magnetic_order": "antiferromagnetic"}, "notes_on_the_results": {"notes": ["Within 1.5 eV of the Fermi level the density of states, per eV and atom and averaged over about 0.1 eV, is highest (1.68) at −1.40 eV. Within 1.5 eV of the Fermi level it is lowest (0.44) at −0.05 eV.", "The remaining notes are on the crystal's structure and ground state.", "In its magnetic order, a distortion shifts atoms by up to 0.03 Å, which is averaged out in the structure that is given."]}, "run_times": {"this_property": ["Our DFT code, r²SCAN single point with density of states, 2 runs (8 atoms, 315 k-points, 1,536-point k-mesh for the density of states, spin-polarised): 1.7 to 2.1 min each on 16 vCPUs (AMD EPYC).", "Of these, the runs added for the analysis of the shells (methods run: r²SCAN) used 34 vCPU-minutes.", "Of these, the runs added for the analysis of the Fermi level (methods run: r²SCAN) used 27 vCPU-minutes.", "A calculation may also rest on runs that weren't added for it."]}}